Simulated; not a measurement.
{"formula": "NiCo2S4", "space_group": "Fd-3m", "property": "relaxed structure and formation energy", "method": {"name": "r²SCAN", "program": "dft", "known_error": "On compounds other than oxides and halides in our tests, it missed measured formation enthalpies by 0.06 eV per atom and volumes by 1.6% on average. Its competing phases and elements may have used one too. Put on one zero, their energies agreed within 0.13 meV per atom in nine of ten, but about one magnetic run in fifty ended in another state."}, "notes": ["A learned potential took the relaxation's first steps, and DFT finished it. No distortion of lower symmetry was looked for, except any that an order of spins or orbitals brings, so the crystal may be unstable against one.", "The hull is built from a list of measured and predicted phases of these elements, in the same method. Most of those were relaxed by a learned potential and then loosely by DFT, which in a few left the potential's cell as it was.", "In our tests the cohesive energies of 22 transition metals missed by 0.4 eV per atom on average, and a compound carries its elements' errors in proportion.", "The states at the Fermi level are averaged over about 0.1 eV."], "values": {"formation_energy_eV_per_atom": -0.539, "energy_above_hull_meV_per_atom": 0, "cohesive_energy_eV_per_atom": 4.24, "band_gap_eV": 0.0, "states_at_fermi_level_per_eV_per_atom": 0.42, "unenhanced_sommerfeld_coefficient_mJ_per_K2_per_mol_of_atoms": 1.0, "density_g_per_cm3": 5.04, "volume_Å3_per_atom": 14.36, "magnetic_order": "none", "dimensions_of_bonding": 3, "is_polar": false, "nearest_neighbours_Å": {"Ni–S": 2.16, "Co–S": 2.24}, "neighbours": {"Ni": "4 S at 2.16 Å [NiS₄ tetrahedron]", "Co": "6 S at 2.24 Å [CoS₆ octahedron, angles 86 to 94°]", "S": "1 Ni at 2.16 Å and 3 Co at 2.24 Å"}, "shortest_distances_of_other_pairs_Å": {"Co–Co": 3.29, "Ni–Co": 3.86}, "lowest_mixture_of_other_formulas": [{"formula": "Ni3Co3S8", "space_group": "R-3m", "share_of_atoms": 0.667, "formation_energy_eV_per_atom": -0.536, "structure_is_from": "Alexandria"}, {"formula": "Co3S4", "space_group": "Fd-3m", "share_of_atoms": 0.333, "formation_energy_eV_per_atom": -0.541, "structure_is_from": "the Materials Project"}], "energy_above_that_mixture_meV_per_atom": -2}, "measured": ["Measured: band gap 0 eV (spinel, metallic, no gap)."], "structure": {"origin_choice": 2, "cell": {"a": 9.299}, "sites": [["Ni", "8a", 0.125, 0.125, 0.125], ["Co", "16d", 0.5, 0.5, 0.5], ["S", "32e", 0.259, 0.259, 0.259]], "relaxed_in": "r²SCAN", "before_relaxation": {"source": "a calculated one from the Materials Project", "space_group": "Fd-3m", "origin_choice": 2, "cell": {"a": 9.291}, "sites": [["Ni", "8a", 0.125, 0.125, 0.125], ["Co", "16d", 0.5, 0.5, 0.5], ["S", "32e", 0.2589, 0.2589, 0.2589]]}}, "notes_on_the_results": {"notes": ["Through its 4 S, Ni shares corners with 12 Co. Through its 6 S, Co shares edges with 6 Co, and corners with 6 Ni.", "The formation energy is relative to ferromagnetic fcc Ni, ferromagnetic fcc Co (lower in r²SCAN than its usual form) and orthorhombic S₈.", "Learned potentials relaxed some other structures of this formula and put them higher, and DFT didn't calculate them. The nearest is in space group C2/m, and is estimated to lie about 90 meV per atom higher.", "The relaxed crystal is itself among the listed phases, one from the Materials Project, and the Materials Project or the COD lists a sample in its space group.", "No lower state came from starting with parallel or opposed spins."]}, "run_times": {"relaxation_and_ground_state": ["r²SCAN single point, 20 runs: from 6 s (14 atoms, 432 k-points) to 4.8 min (28 atoms, 108 k-points, spin-polarised, light settings) on 4 vCPUs, summing to 18 min.", "r²SCAN single point, 2 runs (28 atoms, 108 k-points, spin-polarised, light settings): 17 to 29 s each on 16 vCPUs.", "r²SCAN relaxation (14 atoms, 6×6×6 k-mesh, 5 steps): 7 s on 4 vCPUs (AMD EPYC 9R45).", "r²SCAN single point with band energies (14 atoms, 6×6×6 k-mesh, bands at 45 k-points): 14 s on 4 vCPUs (Intel Xeon 6975P-C).", "Together these used 86 vCPU-minutes."]}}